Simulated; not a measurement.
{"formula": "KYTe2", "space_group": "R-3m", "property": "large polarons", "method": {"name": "r²SCAN+rVV10, by Fröhlich's model and Feynman's solution of it, from the band masses, the Born charges and the vibrations at Γ, with the response to a field in r²SCAN", "program": "dft", "known_error": "In our tests on six simple semiconductors and halides, the electrons' coupling lay within 20% of the value that follows from measurements in five (listed by Devreese, arXiv:cond-mat/0004497) and was half of it in CuCl (whose measured phonon we took from memory), and holes, edges of d or f bands and compounds of Pb, Bi or Po weren't tested."}, "notes": ["Spin–orbit coupling is left out. Where an edge is made of the levels of Te, other than s levels, it can change that carrier's mass severalfold, and the other values change with the mass.", "Masses are in electron masses, at the polar phonons' energy from each band edge, and α is the Fröhlich coupling. The model leaves out short-range forces, which can trap a carrier whatever its α.", "Here k is in the reciprocal vectors of the cell that is given.", "The remaining notes are on the crystal's structure and ground state.", "The gap in r²SCAN+rVV10 is typically 20 to 30% too narrow, by our tests.", "With spin–orbit coupling a gap in r²SCAN+rVV10 is usually too narrow, so it needn't be nearer the real one than the gap without."], "values": {"electron_frohlich_coupling": 1.48, "electron_polaron_binding_meV": 34, "electron_polaron_mass_m_e": 0.67, "hole_frohlich_coupling": 1.4, "hole_polaron_binding_meV": 32, "hole_polaron_mass_m_e": 0.64, "mean_longitudinal_polar_phonon_meV": 23}, "structure": {"cell": {"a": 4.464, "c": 24.301}, "sites": [["K", "3a", 0, 0, 0], ["Y", "3b", 0, 0, 0.5], ["Te", "6c", 0, 0, 0.2373]], "relaxed_in": "r²SCAN+rVV10", "starting_structure": "a calculated one from the Materials Project"}, "ground_state": {"method": "r²SCAN+rVV10", "program": "dft", "energy_above_hull_meV_per_atom": 0, "magnetic_order": "none"}, "notes_on_the_results": {"notes": ["ε∞ is 5.90 and ε₀ is 11.4, and 1/ε∞ − 1/ε₀, as a mean over directions, is 0.0804. The longitudinal polar modes that screen most lie at about 23 meV.", "Electrons, at the zone-boundary point k = (0, 0.5, 1): the conductivity mass is 0.48, and α uses ⟨√m⟩² = 0.57. Summed over the polar modes, α is 1.48, and with a mean phonon of 23 meV the length √(ħ/2mω) is 17.2 Å. The polaron is bound by 34.4 meV, and its mass is 0.67. With the band's anisotropy, the coupling is taken to add to the polaron's mass as α = 1.77 would in a round band. By direction and band, the masses run from about 0.27 to 2.1 or more, so one mass stands for them only roughly.", "Holes, at Γ: the conductivity mass is 0.48, and α uses ⟨√m⟩² = 0.51, over 2 bands. Summed over the polar modes, α is 1.40, and with a mean phonon of 23 meV the length √(ħ/2mω) is 18.2 Å. The polaron is bound by 32.5 meV, and its mass is 0.64. With the band's anisotropy, the coupling is taken to add to the polaron's mass as α = 1.62 would in a round band. By direction and band, the masses run from about 0.17 to 2.0 or more, so one mass stands for them only roughly."]}, "run_times": {"this_property": ["r²SCAN+rVV10 finite-difference Γ-point phonons with their ground state (4 atoms, 108 k-points): 27 s on 4 vCPUs (Intel Xeon 6975P-C).", "r²SCAN DFPT permittivity and Born charges with their ground state (4 atoms, 108 k-points, 500-point k-mesh for the density and further k-points of its own for the field's response): 81 s on 4 vCPUs (AMD EPYC).", "r²SCAN+rVV10 single point with band energies, 2 runs (4 atoms, 64 k-points): 10 s (bands at 56 k-points) and 11 s (bands at 98 k-points) on 4 vCPUs (Intel Xeon).", "Together these used 8.6 vCPU-minutes."]}}